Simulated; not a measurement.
{"formula": "Cr2C", "space_group": "Pnnm", "property": "surface energy and work function", "of": {"face": "(1 0 1)", "termination": "Cr, with C at 0.61 Å beneath it as cut"}, "method": {"name": "r²SCAN on a slab", "program": "dft", "known_error": "In our r²SCAN tests on four faces of Fe and Ni, work functions were 0.25 to 1.0 eV too low, and Fe's mean surface energy matched measurement; other magnets' are untested."}, "notes": ["The slab was started in the crystal's magnetic order, and no other was tried at the face.", "The surface stress is rough: in our test on one face of a metal, it went from 0.8 to 1.9 N/m with the mesh and the thickness.", "The moments are sizes, for each element's outermost atoms, however deep those lie. Each is within a sphere whose radius is about 0.4 of its atom's shortest bond, so a change in that bond at the face changes the value by that alone.", "The cut breaks 54.3 Cr–Cr (2.69 to 2.94 Å) and 15.5 Cr–C (1.99 Å) bonds per nm², for the two new faces together.", "The slab is bare and stoichiometric. A learned potential (PET-OMat) chose its cut and starting positions, from which r²SCAN relaxed it. A reconstruction may have been missed, and no other thickness was tried.", "The remaining notes are on the crystal's structure and ground state.", "r²SCAN puts the magnetic metals Cr, Fe and Co too low in energy beside many of their compounds, so one that has been made can seem unstable, most of all where that element is among its competing phases.", "r²SCAN can give a metal moments that are too large, or that the real one lacks, and can choose the wrong order."], "structure": {"cell": {"a": 4.53, "b": 4.77, "c": 2.941}, "sites": [["Cr", "4g", 0.2453, 0.3545, 0], ["C", "2a", 0, 0, 0]], "relaxed_in": "r²SCAN", "starting_structure": "a calculated one from the Alexandria database", "slab": {"atoms": 30, "thickness_A": 12.3, "surface_cell": {"a": 4.77, "b": 5.4, "gamma": 90.0}}}, "values": {"surface_energy_J_per_m2": 2.41, "work_function_eV": 4.2, "tensile_surface_stress_averaged_over_directions_N_per_m": 1.6, "outer_atoms_move_out_from_slab_middle_A": {"Cr": -0.19}, "moment_within_spheres_of_topmost_atoms_μB": {"Cr": 2.48}, "their_moment_within_spheres_in_the_crystal_μB": {"Cr": 1.89}}, "ground_state": {"method": "r²SCAN", "program": "dft", "energy_above_hull_meV_per_atom": 13, "magnetic_order": "antiferromagnetic"}, "notes_on_the_results": {"notes": ["The remaining notes are on the crystal's structure and ground state.", "Another structure of this formula, one built by analogy with a form of V₂C, in space group Pbcn, lies 8 meV per atom below the crystal."]}, "run_times": {"this_property": ["The learned potential PET-OMat, first guess at the structure, which DFT may not use (6 atoms): 9 s on 4 vCPUs (Intel Xeon).", "The learned potential PET-OMat, screening and relaxations of candidate slabs, 3 runs (at most 96 atoms): from 33 s (1 face) to 2.7 min (14 faces) on 16 vCPUs (AMD EPYC), summing to 3.9 min.", "r²SCAN relaxation in a fixed cell, 3 runs (spin-polarised, cell with vacuum): from 64 s (18 atoms, 104 k-points, 5 steps) to 91 s (24 atoms, 78 k-points, 6 steps) on 16 vCPUs (AMD EPYC), summing to 4.0 min.", "r²SCAN single point, 6 runs (spin-polarised): from 24 s (6 atoms, 3,192 k-points) to 1.9 min (30 atoms, 120 k-points, cell with vacuum) on 16 vCPUs (AMD EPYC), summing to 5.2 min.", "Together these used 3.5 vCPU-hours.", "These runs were for 3 cuts of its faces together."]}}